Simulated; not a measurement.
{"material": "amorphous HfO₂ on 4H-SiC", "family": "amorphous insulators on GaN and silicon carbide", "design": {"channel": "4H-SiC", "host": "Hf", "guest": null, "share": 0.3, "nitrogen": 0}, "what": "one periodic stack of amorphous HfO₂ and 4H-SiC(0001), with two interfaces", "formula": "Hf31C120H24O74Si120", "method": "Quenched from the melt with the learned potential PET-MAD, and partly relaxed in r²SCAN with the channel's inner planes held. The barriers use this stack's line-up, HSE06 edges for the channel, and dielectric-dependent PBE0 edges for the vibrating glass. The channel is two mirrored halves, whose backs are capped with hydrogen and face each other across a gap.", "check_against_measurements": {"summary": "Barriers for holes were compared with 18 photoemission values from three groups, mostly of simple oxides on GaN. A change of insulator within one group's values was 0.63 eV off, against 1.03 eV for predicting no change, but among the metal oxides alone it was hardly better than predicting no change. Barriers for electrons failed the same check (1.6 eV off, no better than no change), and oxynitrides, the interface's own dipole and the other properties are unchecked.", "properties": {"barrier for holes": {"bar": "missed, with an error in a change of 0.63 eV, where 0.5 was allowed and predicting no change gives 1.03", "least_change_taken_as_resolved": "0.65 eV"}}, "failed": {"barrier for electrons": "an error in a change of 1.63 eV, against a bar of 0.50 and 1.60 for predicting no change"}}, "caveats": ["The hybrid's gaps of these glasses can miss those of real films by about 2 eV either way. Silica's is 9.9 eV against a measured 8.9 (Afanas'ev and Stesmans, 2000), and MgO's barriers on GaN are 2.3 eV for holes and 0.1 for electrons, against a measured 1.2 and 2.8 (Supardan and colleagues, 2019)."], "caution": "Some of these results are doubtful; see the notes after them.", "against_photoemission": "In this design's mean, the insulator's conduction edge over the channel's valence edge is 0.43 eV above one group's measured value, and the barrier for holes is 0.51 eV above one group's measured value.", "quench_ps": 13.8, "barriers_ev": {"electrons": 0.762, "holes": 2.336}, "r2scan_gap_at_one_k_point_ev": 3.027, "largest_force_left_ev_angstrom": 0.08, "structure_from_learned_potential": {"lattice_angstrom": [[9.228, 5.328, 0.0], [-9.228, 5.328, 0.0], [0.0, 0.0, 43.727]], "sites_fractional": [["Si", 0.9969, 0.5016, 0.6283], ["Si", 0.1603, 0.833, 0.6292], ["Si", 0.9981, 0.0072, 0.6277], ["Si", 0.1677, 0.336, 0.6259], ["Si", 0.3314, 0.6669, 0.6264], ["Si", 0.3264, 0.1629, 0.6291], ["Si", 0.4999, 0.5034, 0.6266], ["Si", 0.6658, 0.8317, 0.6273], ["Si", 0.4983, 0.9984, 0.6257], ["Si", 0.6651, 0.3318, 0.6274], ["Si", 0.8305, 0.6664, 0.6254], ["Si", 0.83, 0.1666, 0.6259], ["C", 0.1635, 0.6686, 0.6137], ["C", 0.3286, 0.9978, 0.6138], ["C", 0.1655, 0.1685, 0.6124], ["C", 0.3325, 0.5008, 0.6118], ["C", 0.4994, 0.8322, 0.6125], ["C", 0.4961, 0.3315, 0.6144], ["C", 0.6653, 0.6667, 0.6115], ["C", 0.8308, 0.0003, 0.6126], ["C", 0.6648, 0.1665, 0.6115], ["C", 0.8313, 0.4994, 0.6125], ["C", 0.9983, 0.8375, 0.6135], ["C", 0.999, 0.3353, 0.6132], ["Si", 0.1658, 0.6675, 0.5698], ["Si", 0.3318, 0.9993, 0.5699], ["Si", 0.1667, 0.167, 0.5693], ["Si", 0.3332, 0.4999, 0.5689], ["Si", 0.5001, 0.833, 0.5693], ["Si", 0.4989, 0.3326, 0.5701], ["Si", 0.6663, 0.6666, 0.5688], ["Si", 0.8328, 0.9997, 0.5693], ["Si", 0.6665, 0.1667, 0.5689], ["Si", 0.833, 0.4996, 0.5693], ["Si", 0.0003, 0.8345, 0.5696], ["Si", 0.9998, 0.334, 0.5694], ["C", 0.1667, 0.5, 0.5549], ["C", 0.3333, 0.8333, 0.5549], ["C", 0.1667, 1.0, 0.5549], ["C", 0.3333, 0.3333, 0.5549], ["C", 0.5, 0.6667, 0.5549], ["C", 0.5, 0.1667, 0.5549], ["C", 0.6667, 0.5, 0.5549], ["C", 0.8333, 0.8333, 0.5549], ["C", 0.6667, 1.0, 0.5549], ["C", 0.8333, 0.3333, 0.5549], ["C", 0.0, 0.6667, 0.5549], ["C", 0.0, 0.1667, 0.5549], ["Si", 0.1667, 0.5, 0.5116], ["Si", 0.3333, 0.8333, 0.5116], ["Si", 0.1667, 1.0, 0.5116], ["Si", 0.3333, 0.3333, 0.5116], ["Si", 0.5, 0.6667, 0.5116], ["Si", 0.5, 0.1667, 0.5116], ["Si", 0.6667, 0.5, 0.5116], ["Si", 0.8333, 0.8333, 0.5116], ["Si", 0.6667, 1.0, 0.5116], ["Si", 0.8333, 0.3333, 0.5116], ["Si", 0.0, 0.6667, 0.5116], ["Si", 0.0, 0.1667, 0.5116], ["C", 0.1667, 0.6667, 0.4971], ["C", 0.3333, 0.0, 0.4971], ["C", 0.1667, 0.1667, 0.4971], ["C", 0.3333, 0.5, 0.4971], ["C", 0.5, 0.8333, 0.4971], ["C", 0.5, 0.3333, 0.4971], ["C", 0.6667, 0.6667, 0.4971], ["C", 0.8333, 0.0, 0.4971], ["C", 0.6667, 0.1667, 0.4971], ["C", 0.8333, 0.5, 0.4971], ["C", 0.0, 0.8333, 0.4971], ["C", 0.0, 0.3333, 0.4971], ["Si", 0.1667, 0.6667, 0.454], ["Si", 0.3333, 0.0, 0.454], ["Si", 0.1667, 0.1667, 0.454], ["Si", 0.3333, 0.5, 0.454], ["Si", 0.5, 0.8333, 0.454], ["Si", 0.5, 0.3333, 0.454], ["Si", 0.6667, 0.6667, 0.454], ["Si", 0.8333, 0.0, 0.454], ["Si", 0.6667, 0.1667, 0.454], ["Si", 0.8333, 0.5, 0.454], ["Si", 0.0, 0.8333, 0.454], ["Si", 0.0, 0.3333, 0.454], ["C", 1.0, 0.5, 0.4397], ["C", 0.1667, 0.8333, 0.4397], ["C", 0.0, 0.0, 0.4397], ["C", 0.1667, 0.3333, 0.4397], ["C", 0.3333, 0.6667, 0.4397], ["C", 0.3333, 0.1667, 0.4397], ["C", 0.5, 0.5, 0.4397], ["C", 0.6667, 0.8333, 0.4397], ["C", 0.5, 1.0, 0.4397], ["C", 0.6667, 0.3333, 0.4397], ["C", 0.8333, 0.6667, 0.4397], ["C", 0.8333, 0.1667, 0.4397], ["Si", 1.0, 0.5, 0.3964], ["Si", 0.1667, 0.8333, 0.3964], ["Si", 0.0, 0.0, 0.3964], ["Si", 0.1667, 0.3333, 0.3964], ["Si", 0.3333, 0.6667, 0.3964], ["Si", 0.3333, 0.1667, 0.3964], ["Si", 0.5, 0.5, 0.3964], ["Si", 0.6667, 0.8333, 0.3964], ["Si", 0.5, 1.0, 0.3964], ["Si", 0.6667, 0.3333, 0.3964], ["Si", 0.8333, 0.6667, 0.3964], ["Si", 0.8333, 0.1667, 0.3964], ["C", 0.1667, 0.6667, 0.382], ["C", 0.3333, 0.0, 0.382], ["C", 0.1667, 0.1667, 0.382], ["C", 0.3333, 0.5, 0.382], ["C", 0.5, 0.8333, 0.382], ["C", 0.5, 0.3333, 0.382], ["C", 0.6667, 0.6667, 0.382], ["C", 0.8333, 0.0, 0.382], ["C", 0.6667, 0.1667, 0.382], ["C", 0.8333, 0.5, 0.382], ["C", 0.0, 0.8333, 0.382], ["C", 0.0, 0.3333, 0.382], ["H", 0.1667, 0.6667, 0.3575], ["H", 0.3333, 0.0, 0.3575], ["H", 0.1667, 0.1667, 0.3575], ["H", 0.3333, 0.5, 0.3575], ["H", 0.5, 0.8333, 0.3575], ["H", 0.5, 0.3333, 0.3575], ["H", 0.6667, 0.6667, 0.3575], ["H", 0.8333, 0.0, 0.3575], ["H", 0.6667, 0.1667, 0.3575], ["H", 0.8333, 0.5, 0.3575], ["H", 0.0, 0.8333, 0.3575], ["H", 0.0, 0.3333, 0.3575], ["Si", 0.0003, 0.5012, 0.0014], ["Si", 0.168, 0.8339, 0.0001], ["Si", 0.0046, 0.004, 0.9988], ["Si", 0.1707, 0.3369, 0.0007], ["Si", 0.3326, 0.6704, 0.0001], ["Si", 0.3365, 0.1678, 0.9984], ["Si", 0.5013, 0.506, 0.0008], ["Si", 0.6684, 0.8377, 0.9995], ["Si", 0.5033, 0.0037, 0.9986], ["Si", 0.6672, 0.3386, 0.9986], ["Si", 0.8366, 0.6696, 0.0027], ["Si", 0.8405, 0.1701, 0.9983], ["C", 0.1665, 0.6685, 0.0153], ["C", 0.336, 0.0014, 0.0135], ["C", 0.1702, 0.1684, 0.0136], ["C", 0.3351, 0.5043, 0.0144], ["C", 0.5011, 0.8368, 0.0138], ["C", 0.5009, 0.3364, 0.0137], ["C", 0.669, 0.6711, 0.0147], ["C", 0.8377, 0.0034, 0.0136], ["C", 0.6715, 0.1718, 0.0123], ["C", 0.8323, 0.5004, 0.0148], ["C", 0.0031, 0.8379, 0.0144], ["C", 0.0021, 0.3344, 0.0145], ["Si", 0.1668, 0.6672, 0.0579], ["Si", 0.334, 0.0002, 0.0571], ["Si", 0.1672, 0.1666, 0.0572], ["Si", 0.3335, 0.5008, 0.0576], ["Si", 0.5001, 0.8343, 0.0572], ["Si", 0.5, 0.3335, 0.0572], ["Si", 0.6669, 0.6677, 0.0578], ["Si", 0.8343, 0.0008, 0.0571], ["Si", 0.6677, 0.1677, 0.0567], ["Si", 0.8325, 0.4993, 0.0579], ["Si", 0.0007, 0.8346, 0.0577], ["Si", 1.0, 0.333, 0.0576], ["C", 0.1667, 0.5, 0.0719], ["C", 0.3333, 0.8333, 0.0719], ["C", 0.1667, 1.0, 0.0719], ["C", 0.3333, 0.3333, 0.0719], ["C", 0.5, 0.6667, 0.0719], ["C", 0.5, 0.1667, 0.0719], ["C", 0.6667, 0.5, 0.0719], ["C", 0.8333, 0.8333, 0.0719], ["C", 0.6667, 1.0, 0.0719], ["C", 0.8333, 0.3333, 0.0719], ["C", 0.0, 0.6667, 0.0719], ["C", 0.0, 0.1667, 0.0719], ["Si", 0.1667, 0.5, 0.1152], ["Si", 0.3333, 0.8333, 0.1152], ["Si", 0.1667, 1.0, 0.1152], ["Si", 0.3333, 0.3333, 0.1152], ["Si", 0.5, 0.6667, 0.1152], ["Si", 0.5, 0.1667, 0.1152], ["Si", 0.6667, 0.5, 0.1152], ["Si", 0.8333, 0.8333, 0.1152], ["Si", 0.6667, 1.0, 0.1152], ["Si", 0.8333, 0.3333, 0.1152], ["Si", 0.0, 0.6667, 0.1152], ["Si", 0.0, 0.1667, 0.1152], ["C", 0.1667, 0.6667, 0.1296], ["C", 0.3333, 0.0, 0.1296], ["C", 0.1667, 0.1667, 0.1296], ["C", 0.3333, 0.5, 0.1296], ["C", 0.5, 0.8333, 0.1296], ["C", 0.5, 0.3333, 0.1296], ["C", 0.6667, 0.6667, 0.1296], ["C", 0.8333, 0.0, 0.1296], ["C", 0.6667, 0.1667, 0.1296], ["C", 0.8333, 0.5, 0.1296], ["C", 0.0, 0.8333, 0.1296], ["C", 0.0, 0.3333, 0.1296], ["Si", 0.1667, 0.6667, 0.1728], ["Si", 0.3333, 0.0, 0.1728], ["Si", 0.1667, 0.1667, 0.1728], ["Si", 0.3333, 0.5, 0.1728], ["Si", 0.5, 0.8333, 0.1728], ["Si", 0.5, 0.3333, 0.1728], ["Si", 0.6667, 0.6667, 0.1728], ["Si", 0.8333, 0.0, 0.1728], ["Si", 0.6667, 0.1667, 0.1728], ["Si", 0.8333, 0.5, 0.1728], ["Si", 0.0, 0.8333, 0.1728], ["Si", 0.0, 0.3333, 0.1728], ["C", 1.0, 0.5, 0.187], ["C", 0.1667, 0.8333, 0.187], ["C", 0.0, 0.0, 0.187], ["C", 0.1667, 0.3333, 0.187], ["C", 0.3333, 0.6667, 0.187], ["C", 0.3333, 0.1667, 0.187], ["C", 0.5, 0.5, 0.187], ["C", 0.6667, 0.8333, 0.187], ["C", 0.5, 1.0, 0.187], ["C", 0.6667, 0.3333, 0.187], ["C", 0.8333, 0.6667, 0.187], ["C", 0.8333, 0.1667, 0.187], ["Si", 1.0, 0.5, 0.2303], ["Si", 0.1667, 0.8333, 0.2303], ["Si", 0.0, 0.0, 0.2303], ["Si", 0.1667, 0.3333, 0.2303], ["Si", 0.3333, 0.6667, 0.2303], ["Si", 0.3333, 0.1667, 0.2303], ["Si", 0.5, 0.5, 0.2303], ["Si", 0.6667, 0.8333, 0.2303], ["Si", 0.5, 1.0, 0.2303], ["Si", 0.6667, 0.3333, 0.2303], ["Si", 0.8333, 0.6667, 0.2303], ["Si", 0.8333, 0.1667, 0.2303], ["C", 0.1667, 0.6667, 0.2447], ["C", 0.3333, 0.0, 0.2447], ["C", 0.1667, 0.1667, 0.2447], ["C", 0.3333, 0.5, 0.2447], ["C", 0.5, 0.8333, 0.2447], ["C", 0.5, 0.3333, 0.2447], ["C", 0.6667, 0.6667, 0.2447], ["C", 0.8333, 0.0, 0.2447], ["C", 0.6667, 0.1667, 0.2447], ["C", 0.8333, 0.5, 0.2447], ["C", 0.0, 0.8333, 0.2447], ["C", 0.0, 0.3333, 0.2447], ["H", 0.1667, 0.6667, 0.2692], ["H", 0.3333, 0.0, 0.2692], ["H", 0.1667, 0.1667, 0.2692], ["H", 0.3333, 0.5, 0.2692], ["H", 0.5, 0.8333, 0.2692], ["H", 0.5, 0.3333, 0.2692], ["H", 0.6667, 0.6667, 0.2692], ["H", 0.8333, 0.0, 0.2692], ["H", 0.6667, 0.1667, 0.2692], ["H", 0.8333, 0.5, 0.2692], ["H", 0.0, 0.8333, 0.2692], ["H", 0.0, 0.3333, 0.2692], ["O", 0.5712, 0.4906, 0.8286], ["Hf", 0.1424, 0.8322, 0.7809], ["O", 0.6466, 0.2717, 0.7611], ["O", 0.3168, 0.6693, 0.9631], ["Hf", 0.6432, 0.1496, 0.6902], ["O", 0.0389, 0.0904, 0.7228], ["Hf", 0.0024, 0.2186, 0.6956], ["Hf", 0.8312, 0.8737, 0.8783], ["O", 0.1924, 0.8902, 0.827], ["O", 0.2013, 0.3491, 0.783], ["O", 0.8937, 0.087, 0.7808], ["Hf", 0.1434, 0.9996, 0.696], ["O", 0.8758, 0.0441, 0.908], ["O", 0.3516, 0.5535, 0.8457], ["O", 0.8536, 0.1622, 0.9599], ["O", 0.6693, 0.318, 0.6644], ["Hf", 0.9998, 0.8264, 0.9352], ["Hf", 0.0909, 0.7644, 0.8667], ["Hf", 0.9736, 0.6406, 0.6967], ["Hf", 0.5267, 0.8095, 0.7516], ["O", 0.3604, 0.6699, 0.7243], ["O", 0.5395, 0.3752, 0.9072], ["O", 0.841, 0.6668, 0.9646], ["O", 0.5426, 0.9387, 0.8393], ["Hf", 0.4544, 0.7529, 0.8686], ["O", 0.9084, 0.0253, 0.8404], ["Hf", 0.7625, 0.6711, 0.815], ["Hf", 0.6036, 0.3186, 0.8069], ["O", 0.5151, 0.5375, 0.7186], ["O", 0.6205, 0.9957, 0.7786], ["Hf", 0.1593, 0.4375, 0.8714], ["O", 0.513, 0.5229, 0.9632], ["O", 0.2315, 0.9814, 0.7373], ["Hf", 0.0852, 0.1699, 0.8092], ["Hf", 0.7962, 0.2032, 0.7648], ["O", 0.3146, 0.8377, 0.8713], ["O", 0.1723, 0.3421, 0.6643], ["O", 0.2953, 0.6129, 0.8988], ["O", 0.5228, 0.2331, 0.8486], ["O", 0.0449, 0.3252, 0.8345], ["O", 0.1487, 0.4057, 0.7189], ["O", 0.3492, 0.1627, 0.9613], ["O", 0.2954, 0.1373, 0.6662], ["O", 0.0609, 0.6931, 0.9114], ["Hf", 0.153, 0.5942, 0.9341], ["O", 0.1141, 0.634, 0.7946], ["O", 0.35, 0.1033, 0.8919], ["O", 0.5495, 0.9881, 0.7243], ["O", 0.9427, 0.8181, 0.7129], ["O", 0.0845, 0.6483, 0.7329], ["Hf", 0.5798, 0.3967, 0.7329], ["O", 0.0146, 0.0039, 0.96], ["O", 0.4961, 0.2018, 0.7141], ["O", 0.4319, 0.0991, 0.7978], ["O", 0.8275, 0.6629, 0.663], ["O", 0.8323, 0.2144, 0.7191], ["O", 0.9934, 0.5115, 0.6659], ["O", 0.5055, 0.4, 0.7755], ["Hf", 0.3848, 0.2841, 0.8736], ["O", 0.0049, 0.0336, 0.6654], ["Hf", 0.1847, 0.5587, 0.7557], ["O", 0.7094, 0.8319, 0.7293], ["O", 0.657, 0.351, 0.9597], ["O", 0.6641, 0.7779, 0.8443], ["O", 0.5077, 0.0009, 0.6627], ["O", 0.0529, 0.5594, 0.8566], ["Hf", 0.722, 0.9627, 0.816], ["O", 0.617, 0.8389, 0.8982], ["O", 0.334, 0.8402, 0.7664], ["O", 0.8042, 0.503, 0.8103], ["O", 0.2061, 0.2866, 0.8936], ["O", 0.7882, 0.7133, 0.9115], ["Hf", 0.6836, 0.9976, 0.9315], ["O", 0.2804, 0.2631, 0.8326], ["O", 0.9179, 0.7466, 0.7771], ["O", 0.0902, 0.0113, 0.785], ["O", 0.169, 0.3328, 0.9635], ["O", 0.7165, 0.8071, 0.7872], ["O", 0.8287, 0.1669, 0.6639], ["O", 0.5198, 0.0207, 0.9606], ["Hf", 0.7017, 0.6958, 0.6944], ["O", 0.5039, 0.5228, 0.664], ["O", 0.0411, 0.3863, 0.9119], ["O", 0.9976, 0.4984, 0.9646], ["Hf", 0.336, 0.5219, 0.6926], ["O", 0.3281, 0.6561, 0.6633], ["Hf", 0.3877, 0.4683, 0.8045], ["Hf", 0.4052, 0.0158, 0.8421], ["Hf", 0.4942, 0.1705, 0.9297], ["O", 0.6673, 0.8489, 0.9627], ["O", 0.6755, 0.8211, 0.6645], ["Hf", 0.9068, 0.9125, 0.755], ["O", 0.4021, 0.6347, 0.7806], ["O", 0.1541, 0.8244, 0.9626], ["O", 0.6199, 0.1153, 0.9079], ["O", 0.7639, 0.2435, 0.8117], ["O", 0.1338, 0.8287, 0.6683], ["O", 0.8974, 0.7447, 0.8495], ["O", 0.979, 0.3887, 0.7713], ["Hf", 0.4396, 0.0512, 0.7518], ["Hf", 0.0473, 0.2146, 0.9296], ["O", 0.042, 0.914, 0.8928], ["Hf", 0.6621, 0.5343, 0.937], ["Hf", 0.9608, 0.4471, 0.8155], ["O", 0.7682, 0.5373, 0.7161]]}, "structure_after_r2scan": {"lattice_angstrom": [[9.228, 5.328, 0.0], [-9.228, 5.328, 0.0], [0.0, 0.0, 43.727]], "sites_fractional": [["Si", 0.9964, 0.4995, 0.628], ["Si", 0.16, 0.8308, 0.6289], ["Si", 0.9977, 0.0049, 0.6274], ["Si", 0.1667, 0.3336, 0.6256], ["Si", 0.3308, 0.665, 0.6263], ["Si", 0.3261, 0.1611, 0.6289], ["Si", 0.4992, 0.5017, 0.6262], ["Si", 0.6657, 0.8299, 0.6271], ["Si", 0.4981, 0.9963, 0.6256], ["Si", 0.6644, 0.3296, 0.6275], ["Si", 0.8299, 0.6642, 0.6253], ["Si", 0.8297, 0.1647, 0.6255], ["C", 0.1633, 0.6668, 0.6136], ["C", 0.3287, 0.9962, 0.6138], ["C", 0.1653, 0.1667, 0.6123], ["C", 0.3317, 0.4992, 0.6117], ["C", 0.499, 0.8302, 0.6125], ["C", 0.4958, 0.3301, 0.6144], ["C", 0.6655, 0.6653, 0.6114], ["C", 0.8305, 0.9986, 0.6125], ["C", 0.6643, 0.1649, 0.6115], ["C", 0.8306, 0.4975, 0.6125], ["C", 0.9977, 0.8353, 0.6134], ["C", 0.9984, 0.3335, 0.6131], ["Si", 0.1659, 0.6671, 0.5697], ["Si", 0.3318, 0.9989, 0.5698], ["Si", 0.1667, 0.1666, 0.5693], ["Si", 0.3331, 0.4997, 0.5689], ["Si", 0.5001, 0.8326, 0.5693], ["Si", 0.4989, 0.3323, 0.57], ["Si", 0.6664, 0.6664, 0.5688], ["Si", 0.8327, 0.9994, 0.5692], ["Si", 0.6664, 0.1665, 0.5689], ["Si", 0.8327, 0.4991, 0.5693], ["Si", 0.0, 0.8342, 0.5696], ["Si", 0.9997, 0.3337, 0.5694], ["C", 0.1667, 0.5, 0.5549], ["C", 0.3333, 0.8333, 0.5549], ["C", 0.1667, 1.0, 0.5549], ["C", 0.3333, 0.3333, 0.5549], ["C", 0.5, 0.6667, 0.5549], ["C", 0.5, 0.1667, 0.5549], ["C", 0.6667, 0.5, 0.5549], ["C", 0.8333, 0.8333, 0.5549], ["C", 0.6667, 1.0, 0.5549], ["C", 0.8333, 0.3333, 0.5549], ["C", 0.0, 0.6667, 0.5549], ["C", 0.0, 0.1667, 0.5549], ["Si", 0.1667, 0.5, 0.5116], ["Si", 0.3333, 0.8333, 0.5116], ["Si", 0.1667, 1.0, 0.5116], ["Si", 0.3333, 0.3333, 0.5116], ["Si", 0.5, 0.6667, 0.5116], ["Si", 0.5, 0.1667, 0.5116], ["Si", 0.6667, 0.5, 0.5116], ["Si", 0.8333, 0.8333, 0.5116], ["Si", 0.6667, 1.0, 0.5116], ["Si", 0.8333, 0.3333, 0.5116], ["Si", 0.0, 0.6667, 0.5116], ["Si", 0.0, 0.1667, 0.5116], ["C", 0.1667, 0.6667, 0.4971], ["C", 0.3333, 0.0, 0.4971], ["C", 0.1667, 0.1667, 0.4971], ["C", 0.3333, 0.5, 0.4971], ["C", 0.5, 0.8333, 0.4971], ["C", 0.5, 0.3333, 0.4971], ["C", 0.6667, 0.6667, 0.4971], ["C", 0.8333, 0.0, 0.4971], ["C", 0.6667, 0.1667, 0.4971], ["C", 0.8333, 0.5, 0.4971], ["C", 0.0, 0.8333, 0.4971], ["C", 0.0, 0.3333, 0.4971], ["Si", 0.1667, 0.6667, 0.454], ["Si", 0.3333, 0.0, 0.454], ["Si", 0.1667, 0.1667, 0.454], ["Si", 0.3333, 0.5, 0.454], ["Si", 0.5, 0.8333, 0.454], ["Si", 0.5, 0.3333, 0.454], ["Si", 0.6667, 0.6667, 0.454], ["Si", 0.8333, 0.0, 0.454], ["Si", 0.6667, 0.1667, 0.454], ["Si", 0.8333, 0.5, 0.454], ["Si", 0.0, 0.8333, 0.454], ["Si", 0.0, 0.3333, 0.454], ["C", 1.0, 0.5, 0.4397], ["C", 0.1667, 0.8333, 0.4397], ["C", 0.0, 0.0, 0.4397], ["C", 0.1667, 0.3333, 0.4397], ["C", 0.3333, 0.6667, 0.4397], ["C", 0.3333, 0.1667, 0.4397], ["C", 0.5, 0.5, 0.4397], ["C", 0.6667, 0.8333, 0.4397], ["C", 0.5, 1.0, 0.4397], ["C", 0.6667, 0.3333, 0.4397], ["C", 0.8333, 0.6667, 0.4397], ["C", 0.8333, 0.1667, 0.4397], ["Si", 1.0, 0.5, 0.3964], ["Si", 0.1667, 0.8333, 0.3964], ["Si", 0.0, 0.0, 0.3964], ["Si", 0.1667, 0.3333, 0.3964], ["Si", 0.3333, 0.6667, 0.3964], ["Si", 0.3333, 0.1667, 0.3964], ["Si", 0.5, 0.5, 0.3964], ["Si", 0.6667, 0.8333, 0.3964], ["Si", 0.5, 1.0, 0.3964], ["Si", 0.6667, 0.3333, 0.3964], ["Si", 0.8333, 0.6667, 0.3964], ["Si", 0.8333, 0.1667, 0.3964], ["C", 0.1667, 0.6667, 0.382], ["C", 0.3333, 0.0, 0.382], ["C", 0.1667, 0.1667, 0.382], ["C", 0.3333, 0.5, 0.382], ["C", 0.5, 0.8333, 0.382], ["C", 0.5, 0.3333, 0.382], ["C", 0.6667, 0.6667, 0.382], ["C", 0.8333, 0.0, 0.382], ["C", 0.6667, 0.1667, 0.382], ["C", 0.8333, 0.5, 0.382], ["C", 0.0, 0.8333, 0.382], ["C", 0.0, 0.3333, 0.382], ["H", 0.1667, 0.6667, 0.3575], ["H", 0.3333, 0.0, 0.3575], ["H", 0.1667, 0.1667, 0.3575], ["H", 0.3333, 0.5, 0.3575], ["H", 0.5, 0.8333, 0.3575], ["H", 0.5, 0.3333, 0.3575], ["H", 0.6667, 0.6667, 0.3575], ["H", 0.8333, 0.0, 0.3575], ["H", 0.6667, 0.1667, 0.3575], ["H", 0.8333, 0.5, 0.3575], ["H", 0.0, 0.8333, 0.3575], ["H", 0.0, 0.3333, 0.3575], ["Si", 0.0007, 0.4994, 0.0013], ["Si", 0.1678, 0.8315, 0.0001], ["Si", 0.0042, 0.0016, 0.9989], ["Si", 0.1704, 0.3347, 0.0006], ["Si", 0.3329, 0.6684, 0.0001], ["Si", 0.3364, 0.1659, 0.9987], ["Si", 0.5014, 0.5037, 0.0007], ["Si", 0.6681, 0.8356, 0.9996], ["Si", 0.503, 0.0013, 0.9988], ["Si", 0.6672, 0.3366, 0.9988], ["Si", 0.8364, 0.6675, 0.0025], ["Si", 0.84, 0.168, 0.9983], ["C", 0.1668, 0.6667, 0.0153], ["C", 0.3356, 0.9994, 0.0135], ["C", 0.17, 0.1668, 0.0136], ["C", 0.3352, 0.5023, 0.0143], ["C", 0.5011, 0.8349, 0.0139], ["C", 0.5009, 0.3347, 0.0138], ["C", 0.6691, 0.6693, 0.0146], ["C", 0.8372, 0.0015, 0.0136], ["C", 0.6712, 0.1699, 0.0122], ["C", 0.833, 0.4989, 0.0147], ["C", 0.0028, 0.8357, 0.0144], ["C", 0.0021, 0.3328, 0.0144], ["Si", 0.1668, 0.6669, 0.0578], ["Si", 0.3337, 0.9995, 0.0571], ["Si", 0.1672, 0.1663, 0.0571], ["Si", 0.3335, 0.5003, 0.0575], ["Si", 0.4998, 0.8337, 0.0572], ["Si", 0.5, 0.3333, 0.0572], ["Si", 0.6669, 0.6674, 0.0577], ["Si", 0.8343, 0.0005, 0.0571], ["Si", 0.6678, 0.1675, 0.0567], ["Si", 0.8326, 0.4991, 0.0578], ["Si", 0.0006, 0.8342, 0.0577], ["Si", 0.9999, 0.3326, 0.0575], ["C", 0.1667, 0.5, 0.0719], ["C", 0.3333, 0.8333, 0.0719], ["C", 0.1667, 1.0, 0.0719], ["C", 0.3333, 0.3333, 0.0719], ["C", 0.5, 0.6667, 0.0719], ["C", 0.5, 0.1667, 0.0719], ["C", 0.6667, 0.5, 0.0719], ["C", 0.8333, 0.8333, 0.0719], ["C", 0.6667, 1.0, 0.0719], ["C", 0.8333, 0.3333, 0.0719], ["C", 0.0, 0.6667, 0.0719], ["C", 0.0, 0.1667, 0.0719], ["Si", 0.1667, 0.5, 0.1152], ["Si", 0.3333, 0.8333, 0.1152], ["Si", 0.1667, 1.0, 0.1152], ["Si", 0.3333, 0.3333, 0.1152], ["Si", 0.5, 0.6667, 0.1152], ["Si", 0.5, 0.1667, 0.1152], ["Si", 0.6667, 0.5, 0.1152], ["Si", 0.8333, 0.8333, 0.1152], ["Si", 0.6667, 1.0, 0.1152], ["Si", 0.8333, 0.3333, 0.1152], ["Si", 0.0, 0.6667, 0.1152], ["Si", 0.0, 0.1667, 0.1152], ["C", 0.1667, 0.6667, 0.1296], ["C", 0.3333, 0.0, 0.1296], ["C", 0.1667, 0.1667, 0.1296], ["C", 0.3333, 0.5, 0.1296], ["C", 0.5, 0.8333, 0.1296], ["C", 0.5, 0.3333, 0.1296], ["C", 0.6667, 0.6667, 0.1296], ["C", 0.8333, 0.0, 0.1296], ["C", 0.6667, 0.1667, 0.1296], ["C", 0.8333, 0.5, 0.1296], ["C", 0.0, 0.8333, 0.1296], ["C", 0.0, 0.3333, 0.1296], ["Si", 0.1667, 0.6667, 0.1728], ["Si", 0.3333, 0.0, 0.1728], ["Si", 0.1667, 0.1667, 0.1728], ["Si", 0.3333, 0.5, 0.1728], ["Si", 0.5, 0.8333, 0.1728], ["Si", 0.5, 0.3333, 0.1728], ["Si", 0.6667, 0.6667, 0.1728], ["Si", 0.8333, 0.0, 0.1728], ["Si", 0.6667, 0.1667, 0.1728], ["Si", 0.8333, 0.5, 0.1728], ["Si", 0.0, 0.8333, 0.1728], ["Si", 0.0, 0.3333, 0.1728], ["C", 1.0, 0.5, 0.187], ["C", 0.1667, 0.8333, 0.187], ["C", 0.0, 0.0, 0.187], ["C", 0.1667, 0.3333, 0.187], ["C", 0.3333, 0.6667, 0.187], ["C", 0.3333, 0.1667, 0.187], ["C", 0.5, 0.5, 0.187], ["C", 0.6667, 0.8333, 0.187], ["C", 0.5, 1.0, 0.187], ["C", 0.6667, 0.3333, 0.187], ["C", 0.8333, 0.6667, 0.187], ["C", 0.8333, 0.1667, 0.187], ["Si", 1.0, 0.5, 0.2303], ["Si", 0.1667, 0.8333, 0.2303], ["Si", 0.0, 0.0, 0.2303], ["Si", 0.1667, 0.3333, 0.2303], ["Si", 0.3333, 0.6667, 0.2303], ["Si", 0.3333, 0.1667, 0.2303], ["Si", 0.5, 0.5, 0.2303], ["Si", 0.6667, 0.8333, 0.2303], ["Si", 0.5, 1.0, 0.2303], ["Si", 0.6667, 0.3333, 0.2303], ["Si", 0.8333, 0.6667, 0.2303], ["Si", 0.8333, 0.1667, 0.2303], ["C", 0.1667, 0.6667, 0.2447], ["C", 0.3333, 0.0, 0.2447], ["C", 0.1667, 0.1667, 0.2447], ["C", 0.3333, 0.5, 0.2447], ["C", 0.5, 0.8333, 0.2447], ["C", 0.5, 0.3333, 0.2447], ["C", 0.6667, 0.6667, 0.2447], ["C", 0.8333, 0.0, 0.2447], ["C", 0.6667, 0.1667, 0.2447], ["C", 0.8333, 0.5, 0.2447], ["C", 0.0, 0.8333, 0.2447], ["C", 0.0, 0.3333, 0.2447], ["H", 0.1667, 0.6667, 0.2692], ["H", 0.3333, 0.0, 0.2692], ["H", 0.1667, 0.1667, 0.2692], ["H", 0.3333, 0.5, 0.2692], ["H", 0.5, 0.8333, 0.2692], ["H", 0.5, 0.3333, 0.2692], ["H", 0.6667, 0.6667, 0.2692], ["H", 0.8333, 0.0, 0.2692], ["H", 0.6667, 0.1667, 0.2692], ["H", 0.8333, 0.5, 0.2692], ["H", 0.0, 0.8333, 0.2692], ["H", 0.0, 0.3333, 0.2692], ["O", 0.5736, 0.4867, 0.8279], ["Hf", 0.1428, 0.8241, 0.7804], ["O", 0.6463, 0.2656, 0.7608], ["O", 0.3185, 0.667, 0.9631], ["Hf", 0.6435, 0.1449, 0.6898], ["O", 0.0385, 0.0849, 0.7226], ["Hf", 0.0011, 0.212, 0.6951], ["Hf", 0.8313, 0.8695, 0.8786], ["O", 0.1926, 0.8823, 0.8264], ["O", 0.2007, 0.345, 0.7831], ["O", 0.8957, 0.0833, 0.7807], ["Hf", 0.1435, 0.9951, 0.6955], ["O", 0.8755, 0.0406, 0.9081], ["O", 0.3528, 0.5493, 0.8457], ["O", 0.8529, 0.1599, 0.9599], ["O", 0.6674, 0.3135, 0.6645], ["Hf", 0.9994, 0.8227, 0.9353], ["Hf", 0.0918, 0.7608, 0.8669], ["Hf", 0.9723, 0.6358, 0.6964], ["Hf", 0.525, 0.8024, 0.7514], ["O", 0.3596, 0.6623, 0.7241], ["O", 0.5383, 0.3705, 0.907], ["O", 0.8401, 0.6638, 0.9644], ["O", 0.5417, 0.9304, 0.8382], ["Hf", 0.4555, 0.7489, 0.8684], ["O", 0.9111, 0.0223, 0.8402], ["Hf", 0.765, 0.666, 0.815], ["Hf", 0.6041, 0.3129, 0.807], ["O", 0.5109, 0.5266, 0.718], ["O", 0.623, 0.9885, 0.778], ["Hf", 0.1594, 0.4355, 0.8715], ["O", 0.5142, 0.5186, 0.963], ["O", 0.2298, 0.9728, 0.7368], ["Hf", 0.0864, 0.1634, 0.8091], ["Hf", 0.7958, 0.1969, 0.7646], ["O", 0.3159, 0.8345, 0.8708], ["O", 0.1709, 0.3385, 0.6639], ["O", 0.2963, 0.6115, 0.8986], ["O", 0.517, 0.224, 0.8483], ["O", 0.0469, 0.3218, 0.8344], ["O", 0.1475, 0.3975, 0.7187], ["O", 0.3492, 0.1604, 0.9616], ["O", 0.2953, 0.1347, 0.666], ["O", 0.0623, 0.6912, 0.9113], ["Hf", 0.1546, 0.5931, 0.9344], ["O", 0.1162, 0.6266, 0.7941], ["O", 0.3466, 0.0974, 0.8939], ["O", 0.5489, 0.9826, 0.7239], ["O", 0.9435, 0.813, 0.7126], ["O", 0.0838, 0.6383, 0.7324], ["Hf", 0.5788, 0.3905, 0.7327], ["O", 0.0136, 0.9995, 0.9602], ["O", 0.4942, 0.1961, 0.7138], ["O", 0.434, 0.0923, 0.7971], ["O", 0.8261, 0.6583, 0.6629], ["O", 0.8319, 0.2059, 0.719], ["O", 0.9923, 0.508, 0.6656], ["O", 0.5046, 0.3928, 0.7754], ["Hf", 0.3804, 0.2735, 0.8747], ["O", 0.0045, 0.0296, 0.6652], ["Hf", 0.1841, 0.5488, 0.7553], ["O", 0.7072, 0.822, 0.7294], ["O", 0.6581, 0.3489, 0.9599], ["O", 0.6663, 0.7735, 0.8444], ["O", 0.5084, 0.9973, 0.6626], ["O", 0.0527, 0.5565, 0.8561], ["Hf", 0.7245, 0.9579, 0.8158], ["O", 0.6164, 0.8356, 0.8981], ["O", 0.3354, 0.8347, 0.766], ["O", 0.8047, 0.4969, 0.8102], ["O", 0.2028, 0.282, 0.8933], ["O", 0.7875, 0.7083, 0.9111], ["Hf", 0.6832, 0.9938, 0.9317], ["O", 0.2805, 0.2563, 0.8325], ["O", 0.9196, 0.7394, 0.7766], ["O", 0.09, 0.0047, 0.7846], ["O", 0.1681, 0.3304, 0.9633], ["O", 0.7229, 0.8039, 0.7874], ["O", 0.8284, 0.1642, 0.6636], ["O", 0.5188, 0.0161, 0.9608], ["Hf", 0.6978, 0.6886, 0.6937], ["O", 0.503, 0.5222, 0.6636], ["O", 0.0421, 0.386, 0.9118], ["O", 0.9982, 0.4965, 0.9644], ["Hf", 0.3333, 0.5167, 0.6918], ["O", 0.3262, 0.6529, 0.6633], ["Hf", 0.3878, 0.4618, 0.8046], ["Hf", 0.4057, 0.008, 0.8408], ["Hf", 0.4946, 0.1668, 0.9305], ["O", 0.6674, 0.8461, 0.9627], ["O", 0.6756, 0.8181, 0.6644], ["Hf", 0.9077, 0.9062, 0.7546], ["O", 0.4039, 0.6285, 0.7804], ["O", 0.1538, 0.8193, 0.9625], ["O", 0.6189, 0.1108, 0.9079], ["O", 0.7636, 0.2372, 0.8115], ["O", 0.1327, 0.8247, 0.6679], ["O", 0.8995, 0.7403, 0.8494], ["O", 0.9775, 0.3821, 0.771], ["Hf", 0.4385, 0.045, 0.751], ["Hf", 0.0459, 0.2133, 0.9296], ["O", 0.0408, 0.9104, 0.8929], ["Hf", 0.662, 0.5288, 0.937], ["Hf", 0.9609, 0.441, 0.8153], ["O", 0.7667, 0.5318, 0.7159]]}, "definitions": "The barrier for holes is the channel's valence edge less the insulator's, and that for electrons is the insulator's conduction edge less the channel's. By our own rule, the glass's valence edge passes over one filled level for every 20 anions, which in oxides usually puts it 0.2 to 0.7 eV under the highest, and with nitrogen can put it further. Its conduction edge passes over up to as many empty levels that are spread over fewer than ten atoms.", "notes_on_the_results": {"known_limit": "Against 12 measured cases on GaN and SiC, ten of this method's conduction edges were within about 0.8 eV, as often high as low. MgO's was about 3 eV too low, and that of an oxide of Al and Ti 1.5 eV too high. So a change in the barrier for electrons between insulators was no better than predicting none. "}, "run_times": ["r²SCAN and HSE06 on the channel's crystal (8 atoms): 8 s on 16 vCPUs (Intel Xeon).", "melt, quench and vibrations of the glass with PET-MAD, 6 runs (99 atoms): 858 to 1,550 s each on 4 vCPUs (AMD EPYC, Intel Xeon).", "r²SCAN relaxation of the glass in the DFT code, 6 runs (99 atoms): 121 to 575 s each on 16 vCPUs (AMD EPYC, Intel Xeon).", "levels of the glass in the DFT code, once with HSE06 and twice with dielectric-dependent PBE0, 6 runs (99 atoms): 457 to 883 s each on 16 vCPUs (AMD EPYC, Intel Xeon).", "melt and quench of the insulator on the channel with PET-MAD, 10 runs (273 atoms): 792 to 1,488 s each on 16 vCPUs (AMD EPYC, Intel Xeon).", "r²SCAN relaxation of the stack in the DFT code, 10 runs (369 atoms): 219 to 499 s each on 16 vCPUs (AMD EPYC)."]}